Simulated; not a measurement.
{"formula": "Y3TaO7", "space_group": "C222_1", "property": "effective masses", "method": {"name": "r²SCAN without spin–orbit coupling or phonons, as the bare bands' conductivity masses, averaged over each edge's carriers at 300 K", "program": "The DFT code and BoltzTraP2 26.3.1", "known_error": "In our tests against HSE06 with spin–orbit coupling, r²SCAN's mean masses were 8% off for the electrons of 12 semiconductors and 13% off for the holes of nine, which were mostly too light."}, "notes": ["A carrier's mass is the harmonic mean over directions.", "The distance to the next band is the least at one k-point, among the states within 0.1 eV of the edge.", "Spin–orbit coupling on its heavy atoms can change the masses markedly.", "Coordinates of k are in the reciprocal axes of the conventional cell.", "The remaining notes are on the crystal's structure and ground state.", "In a wide-gap oxide of Ti, V, Nb, Ta, Mo or W, the gap in r²SCAN is typically 0 to 15% below the measured edge of absorption, by our tests."], "values": {"electron_mass_mₑ": 1.6, "electron_masses_by_direction_mₑ": {"along c": 0.83, "along b": 2.3, "along a": 3.8}, "electron_density_of_states_mass_mₑ": 1.7, "effective_density_of_conduction_states_at_300_K_per_cm3": 5.6e+19, "conduction_bottom_at": "Γ", "distance_to_the_next_conduction_band_eV": 0.08, "hole_mass_mₑ": 2.0, "hole_masses_by_direction_mₑ": {"along a": 1.1, "along b": 3.1, "along c": 3.2}, "hole_density_of_states_mass_mₑ": 2.2, "effective_density_of_valence_states_at_300_K_per_cm3": 8e+19, "valence_top_at": "zone-boundary point k = (0, 1, 0)", "distance_to_the_next_valence_band_eV": 0.08}, "structure": {"cell": {"a": 7.506, "b": 10.491, "c": 7.431}, "sites": [["Y", "4a", -0.0327, 0, 0], ["Y", "8c", 0.2328, 0.2675, 0.2579], ["Ta", "4a", 0.4982, 0, 0], ["O", "4b", 0, 0.1396, 0.25], ["O", "4b", 0, 0.4331, 0.25], ["O", "4b", 0, 0.8711, 0.25], ["O", "8c", 0.1803, 0.3717, 0.5423], ["O", "8c", 0.2046, 0.3772, 0.9755]], "relaxed_in": "r²SCAN", "starting_structure": "a measured one from the Crystallography Open Database"}, "ground_state": {"method": "r²SCAN", "program": "dft", "energy_above_hull_meV_per_atom": 0, "magnetic_order": "none"}, "run_times": {"this_property": ["r²SCAN single point with band energies, 5 runs (22 atoms, 36 k-points): from 11 s (bands at 42 k-points) to 95 s (bands at 320 k-points) on 16 vCPUs, summing to 4.8 min.", "BoltzTraP2, band interpolation and Boltzmann transport (22 atoms, 7 bands, 494 irreducible k-points): 5 s on 4 vCPUs (Intel Xeon).", "Together these used 77 vCPU-minutes."]}}